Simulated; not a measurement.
{"formula": "ScTaV2O6", "space_group": "R3", "property": "surface energy and band edges", "of": {"face": "(0 1 -1 2)", "terminations": ["half a plane of O, with O at 0.13 Å and 2 V at 0.50 Å beneath it as cut", "half a plane of O, with 2 O at 1.42 Å beneath it as cut"]}, "method": {"name": "r²SCAN+U (U = 1 eV on V) on a slab, with HSE06 for the band edges that are marked so", "program": "dft"}, "notes": ["The cut leaves half of one plane on each side, and a face that ends in a whole plane can have very different values.", "The cut breaks 10.2 V–O (2.10 to 2.15 Å), 5.1 Sc–O (2.04 to 2.23 Å) and 1.7 Ta–O (1.95 Å) bonds per nm², for the two new faces together.", "The slab's two sides differ, so its energy and stress are their means, and any pair of numbers is in the order of the terminations.", "With a U, the d or f electrons at a face may have several states, and no other was sought.", "The slab is bare and stoichiometric. A learned potential (PET-OMat) chose its cut and starting positions, from which r²SCAN+U relaxed it, with its middle held.", "The values leave out spin–orbit coupling.", "The remaining notes are on the crystal's structure and ground state.", "In our tests on oxides, the gap in r²SCAN with a U missed measured ones by 0.5 eV on average, and was about as often too wide as too narrow.", "r²SCAN+U can choose the wrong magnetic order, or give one to a crystal that really has none."], "caution": "Some of these results are doubtful; see the notes after them.", "structure": {"cell": {"a": 5.225, "c": 14.32}, "sites": [["Sc", "3a", 0, 0, 0], ["Ta", "3a", 0, 0, 0.4961], ["V", "3a", 0, 0, 0.2979], ["V", "3a", 0, 0, 0.7978], ["O", "9b", 0.0304, 0.6892, 0.5613], ["O", "9b", 0.0417, 0.3651, 0.0658]], "relaxed_in": "r²SCAN+U (U = 1 eV on V)", "starting_structure": "a calculated one from the Alexandria database", "slab": {"atoms": 100, "thickness_A": 19.1, "surface_cell": {"a": 7.69, "b": 7.69, "gamma": 85.6}}}, "values": {"mean_surface_energy_J_per_m2": null, "ionisation_energy_eV": null, "electron_affinity_eV": null}, "ground_state": {"method": "r²SCAN+U", "program": "dft", "energy_above_hull_meV_per_atom": 6, "magnetic_order": "ferrimagnetic"}, "notes_on_the_results": {"notes": ["The slab, or the cell that it's set against, may not have kept the crystal's state of spins and orbitals, since the slab has under a quarter of that cell's gap. So its figures are unreliable, and none is given as a value.", "The remaining notes are on the crystal's structure and ground state.", "The lowest calculated mixture of competing phases rests on the fitted energy of V, with which that metal's compounds are usually off by 0.1 eV for each of its atoms, and seldom by over 0.3. Alloys and other metal-rich compounds of V are left out in r²SCAN+U, and one of them might lower the mixture.", "Its opposed V moments are equal, as in an antiferromagnet, and it counts as ferrimagnetic only because no symmetry relates their sites."], "on_the_method": {"known_error": "None applies, since it gives no value."}}, "run_times": {"this_property": ["The learned potential PET-OMat, first guess at the structure, which DFT may not use (10 atoms): 9 s on 4 vCPUs (Intel Xeon).", "The learned potential PET-OMat, screening and relaxations of candidate slabs, 4 runs (at most 96 atoms): from 69 s (1 face) to 4.2 min (14 faces) on 16 vCPUs, summing to 9.3 min.", "r²SCAN+U single point, 23 runs (spin-polarised): from 26 s (20 atoms, 63 k-points) to 20 min (60 atoms, 88 k-points, cell with vacuum) on 16 vCPUs, summing to 1.8 h.", "r²SCAN+U single point, 4 runs (10 atoms, spin-polarised): from 33 s to 48 s (both of those: 96 k-points) on 4 vCPUs (Intel Xeon), summing to 2.5 min.", "r²SCAN+U single point, 2 runs (100 atoms, 64 k-points, spin-polarised, cell with vacuum): 18 to 25 min each on 32 vCPUs (Intel Xeon).", "r²SCAN+U relaxation in a fixed cell, 6 runs (spin-polarised, cell with vacuum): from 52 s (30 atoms, 49 k-points, 5 steps) to 26 min (100 atoms, 25 k-points, 5 steps) on 16 vCPUs, summing to 43 min.", "r²SCAN+U single point with band energies (50 atoms, 121 k-points, bands at 14 k-points, spin-polarised, cell with vacuum): 2.9 min on 16 vCPUs (Intel Xeon).", "r²SCAN+U single point with band energies (10 atoms, 4×4×4 k-mesh, bands at 1 k-point, spin-polarised): 15 s on 4 vCPUs (Intel Xeon).", "r²SCAN+U single point with band energies (100 atoms, 64 k-points, bands at 20 k-points, spin-polarised, cell with vacuum): 21 min on 32 vCPUs (Intel Xeon).", "HSE06 single point with band energies (10 atoms, 4×4×4 k-mesh, bands at 4 k-points, spin-polarised): 36 s on 16 vCPUs (AMD EPYC).", "HSE06 single point (30 atoms, 16 k-points, spin-polarised, cell with vacuum): 52 min on 16 vCPUs (Intel Xeon).", "HSE06 single point (60 atoms, 9 k-points, spin-polarised, cell with vacuum): 25 min on 16 vCPUs (Intel Xeon).", "Together these used 99 vCPU-hours.", "These runs were for 6 cuts of its faces together."]}}